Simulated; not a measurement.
{"formula": "SrScAsH2", "space_group": "Cmcm", "property": "band gap", "method": {"name": "HSE06, without phonons or spin–orbit coupling, but for the values that name the coupling", "program": "dft", "known_error": "In our tests on 27 semiconductors to which it gave under 1 eV, HSE06 missed the measured gap by 0.2 eV on average."}, "notes": ["The change that spin–orbit coupling makes to the gap is from HSE06 made self-consistent with it.", "Coordinates of k are in the reciprocal axes of the conventional cell."], "caution": "The crystal's structure or ground state is in some doubt; see the notes after the results.", "values": {"band_gap_eV": 0.31, "gap_type": "direct", "valence_top_at": "zone-boundary point k = (0, 1, 0)", "conduction_bottom_at": "zone-boundary point k = (0, 1, 0)", "least_direct_gap_eV": 0.31, "band_gap_with_spin_orbit_eV": 0.29, "least_direct_gap_with_spin_orbit_eV": 0.29}, "structure": {"cell": {"a": 3.881, "b": 11.966, "c": 7.352}, "sites": [["Sr", "4c", 0, 0.2692, 0.25], ["Sc", "4a", 0, 0, 0], ["As", "4c", 0, 0.5442, 0.25], ["H", "8f", 0, 0.1669, 0.5578]], "relaxed_in": "r²SCAN", "starting_structure": "a calculated one from the Alexandria database"}, "ground_state": {"method": "r²SCAN", "program": "dft", "energy_above_hull_meV_per_atom": 0, "band_gap_eV": 0.0, "magnetic_order": "none"}, "notes_on_the_results": {"notes": ["The conduction bands are as low at Γ, to within 0.01 eV.", "The remaining notes are on the crystal's structure and ground state.", "The ground state's bands, in r²SCAN, touch or overlap only slightly, and that functional can close a real gap."]}, "run_times": {"this_property": ["HSE06 single point with band energies, 5 runs (10 atoms): from 14 s (72 k-points, bands at 3 k-points) to 20 s (72 k-points, bands at 5 k-points) on 16 vCPUs (AMD EPYC), summing to 84 s.", "r²SCAN+SOC single point with band energies (10 atoms, 144 k-points, with a search for the band edges over many further k-points): 11 s on 16 vCPUs (AMD EPYC).", "HSE06+SOC single point with band energies, 3 runs (10 atoms, 72 k-points): from 78 s (bands at 1 k-point) to 1.9 min (bands at 5 k-points) on 16 vCPUs (AMD EPYC), summing to 5.1 min.", "Together these used 1.8 vCPU-hours."]}}